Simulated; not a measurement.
{"fragment": "Mo(N(CH3)2)4", "formula": "MoC8H24N4", "face": "β-Mo₂N(001)", "about": "Part of a network of reactions for the thermal atomic layer deposition of Mo2N on itself. The slab was cut from the crystal at rev-vdW-DF2's lattice (a = 4.244, c = 7.987 Å), and is 10.3 Å thick, with its lowest 67% of atoms held and Mo and N outermost. In rev-vdW-DF2 it had the lowest surface energy of 12 endings with the film's own formula, of 8 low-index faces that aren't polar, each in its smallest cell. In rev-vdW-DF2's tests of this slab with Cl, CO and an adatom, a finer k-mesh than the energies' moved an energy of adsorption by up to 0.03 eV (1.3%), a wider cell (where the site was the same) by 0.01 eV (0.4%), and more held layers by 0.01 eV (0.6%), where the percentages are of those energies' mean size. In rev-vdW-DF2 3.5% of the bulk crystal's phonon modes are imaginary, down to 125i cm⁻¹, so it may distort, though this slab didn't. By that functional's static energies this ending would take up more N wherever the film is stable, so a lone fragment here binds to a face that would probably be partly covered. Vibrations are taken on a rigid slab, so by the reduced mass the stretch of a bond to one of its N, other than H's, can be a quarter or more too low. The film is taken to be this form of the crystal, though it may grow in another, or be amorphous.", "method": "Plane-wave PAW DFT. rev-vdW-DF2 made the structures and vibrations, from starts that learned potentials proposed, and r²SCAN+rVV10, optB88-vdW and RPBE are single points on those structures. optB88-vdW is close kin to rev-vdW-DF2, so their agreement shows little, and RPBE has no dispersion, so it binds large fragments too weakly. A star marks what is adsorbed. Each fragment is alone in its cell on a clean face, where a film that grows is crowded and rough. Energies are electronic, with no zero-point energy unless they say so. The slab is Mo108N54, with its lowest 108 atoms held, in a cell of 1.62 nm² by 30 Å, with a dipole correction. Its k-mesh is 2×2 shifted for structures and 2×2 shifted for energies, which are extrapolated from a Gaussian smearing of 0.2 eV. Each energy had a search for lower electronic states. rev-vdW-DF2's also tested for a magnet, and the other methods have spin only where it found one. Free molecules and solids were relaxed in rev-vdW-DF2 too, in cells and meshes of their own, and each method has one cutoff for them and the slab. Atoms count as bonded within 1.22 times the sum of their covalent radii plus 0.1 Å, and hollows of different stacking aren't told apart. Wavenumbers are with the slab held still, so by the reduced mass the stretch of a bond to one of its atoms is too low, by up to about half where that atom is much the lighter.", "search": "The learned potential PET-MAD relaxed 112 starts, which were made by bringing the free molecule down onto the face, and as that could put its centre on the slab, 72 more that were docked. It then tried 96 changes to the lowest. Another learned potential relaxed 144 more starts. DFT relaxed 4 of the proposed structures.", "known_errors": ["Against 9 binding energies of H, O and small molecules on Ru, Rh and Ir, derived from measurements, the mean absolute error was 0.33 eV (29% of the mean size) in rev-vdW-DF2, 0.49 (43%) in r²SCAN+rVV10, 0.33 (29%) in optB88-vdW and 0.29 (25%) in RPBE. In rev-vdW-DF2, all of them were too strong. RPBE's error is mostly that of NH₃ and two alkanes, which it binds too weakly or not at all. In rev-vdW-DF2, 7 differences between them of over 0.2 eV (0.61 on average) were 25% off, and 100% had the right sign. So rev-vdW-DF2 missed our pass mark (0.2 eV and 25%, with differences under 50% off and 85% right in sign). Trends between faces are barely tested. No measured case had a halogen, a precursor or a large ligand, or was on Mo or a compound.", "In all 26 whole reactions that were checked against tabulated enthalpies (of metal halides, carbonyls and RuO₄), all four methods put the way from the gaseous precursor to the film too far uphill, by a mean 1.6 to 1.9 eV a molecule (47% to 57% of the mean size). Their spread doesn't show this error, and how it's shared among the steps is unknown.", "A random 75 early fragments were searched again, about three times as hard and from another seed. In rev-vdW-DF2 that found a state over 0.1 eV lower (3% of a mean formation energy) in 6 of them, by at most 0.8 eV. The larger ones among them had had about 50 to 65 starts on PET-MAD, where later ones have 112."], "adsorption_energy_eV": {"reaction": "Mo(N(CH3)2)4(g) → Mo(N(CH3)2)4*", "rev-vdW-DF2": -4.03, "r²SCAN+rVV10": -4.87, "optB88-vdW": -4.11, "RPBE": -0.47, "range": "4.40 eV, 131% of their mean size (0.84 eV without RPBE)", "signs": "agree"}, "formation_energy_eV": {"reaction": "Mo(solid) + 8 CH4(g) + 4 NH3(g) → Mo(N(CH3)2)4* + 10 H2(g)", "rev-vdW-DF2": 5.17, "r²SCAN+rVV10": 5.37, "optB88-vdW": 4.72, "RPBE": 10.47, "range": "5.75 eV, 89% of their mean size (0.65 eV without RPBE)", "signs": "agree"}, "desorption": {"about": "Whole, by detailed balance with an ideal gas, assuming that every collision sticks with no barrier, on 15 sites a nm². It may react sooner. The adsorbate's atoms vibrate harmonically on a rigid slab, with imaginary modes and those under 50 cm⁻¹ raised to that, which understates the entropy of what is loosely bound.", "°C": [200, 300, 400], "rev-vdW-DF2_zero_point_change_on_adsorbing_eV": 0.1, "free_energy_of_adsorption_at_10_Pa_eV": {"rev-vdW-DF2": [-2.18, -1.81, -1.43], "r²SCAN+rVV10": [-3.03, -2.65, -2.27], "optB88-vdW": [-2.27, -1.89, -1.52]}, "log10_rate_constant_per_s": {"rev-vdW-DF2": [-19.6, -12.2, -7.1], "r²SCAN+rVV10": [-28.5, -19.6, -13.4], "optB88-vdW": [-20.5, -13.0, -7.7], "range": [8.9, 7.4, 6.3]}, "unbound_at_this_structure_or_too_weakly_bound_for_a_rate_in": ["RPBE"]}, "in_rev-vdW-DF2": {"bonded": "Mo to 4 Mo; N to 1 Mo (×3)", "bonds_to_the_slab_Å": {"Mo1–Mo(s)": [2.72, 2.98, 3.01, 3.37], "N6–Mo(s)": [2.17], "N15–Mo(s)": [2.17], "N24–Mo(s)": [2.18]}, "own_bonds_Å": {"Mo1–N6": 2.24, "C2–N6": 1.47, "N6–C7": 1.47, "Mo1–N15": 2.21, "C11–N15": 1.47, "N15–C16": 1.47, "Mo1–N24": 2.2, "C20–N24": 1.47, "N24–C25": 1.47, "Mo1–N33": 2.05, "C29–N33": 1.45, "N33–C34": 1.45}, "bader_charge_e": -0.69, "bader_charges_e": {"Mo1": 1.31, "C2": 0.31, "N6": -1.09, "C7": 0.31, "C11": 0.3, "N15": -1.09, "C16": 0.31, "C20": 0.28, "N24": -1.04, "C25": 0.27, "C29": 0.33, "N33": -1.04, "C34": 0.36}, "work_function_eV": {"clean": 4.16, "with_it": 3.38}, "d_band_centre_of_the_bonded_atoms_when_clean_eV": -0.31, "moment_of_the_cell_μB": 1.04, "largest_move_of_a_slab_atom_Å": 0.16, "wavenumbers_cm-1": "51 55 72 92 99 106 120 123 150 158 162 165 183 199 204 219 256 261 268 276 283 290 293 304 305 319 325 349 355 382 398 419 464 467 480 502 512 517 527 886 892 898 923 981 997 1000 1018 1029 1050 1053 1055 1069 1075 1081 1090 1092 1109 1111 1130 1170 1173 1176 1213 1325 1353 1362 1362 1381 1385 1387 1397 1402 1406 1409 1410 1412 1418 1422 1426 1428 1437 1438 1440 1446 1458 1459 1468 2617 2662 2764 2819 2822 2834 2843 2860 2860 2865 2892 2909 2913 2919 2921 2928 2935 2940 2975 2984 3005 3095 3111 3122", "poses_and_their_eV_above_it_on_the_structures_mesh": [["Mo to 4 Mo; N to 1 Mo (×3)", 0.0], ["Mo to 3 Mo and 1 N; N to 1 Mo (×3)", 0.02], ["Mo to 3 Mo and 1 N; N to 1 Mo (×3)", 0.15]], "structure_Å": "Mo1 0.00 0.00 1.97; C2 -0.38 3.21 2.60; H3 -1.32 3.35 2.05; H4 0.13 4.19 2.59; H5 -0.63 2.96 3.65; N6 0.48 2.19 2.00; C7 1.80 2.40 2.62; H8 2.50 1.59 2.36; H9 1.72 2.49 3.71; H10 2.26 3.35 2.24; C11 1.78 -2.22 2.69; H12 2.33 -3.14 2.39; H13 2.42 -1.37 2.40; H14 1.65 -2.24 3.78; N15 0.48 -2.16 2.01; C16 -0.34 -3.20 2.64; H17 0.22 -4.15 2.67; H18 -1.26 -3.41 2.07; H19 -0.63 -2.92 3.67; C20 -2.97 1.11 2.37; H21 -3.17 1.10 3.46; H22 -2.48 2.05 2.13; H23 -3.99 1.08 1.89; N24 -2.20 -0.05 1.92; C25 -2.99 -1.22 2.31; H26 -3.23 -1.24 3.39; H27 -2.50 -2.16 2.06; H28 -4.00 -1.16 1.81; C29 1.16 0.15 4.74; H30 1.17 1.06 5.36; H31 2.03 0.19 4.07; H32 1.32 -0.71 5.43; N33 -0.09 0.01 4.02; C34 -1.16 -0.08 4.98; H35 -2.13 -0.23 4.51; H36 -1.23 0.85 5.60; H37 -1.00 -0.91 5.69; Mo(s) -1.65 -0.02 -0.19; Mo(s) 2.50 -0.02 -0.29; Mo(s) 0.49 -2.07 -0.16; Mo(s) 0.47 2.03 -0.16"}, "doubts": ["Some of these results are doubtful; see the notes after them."], "notes_on_the_results": {"doubts": ["It has a moment in r²SCAN+rVV10 that differs from rev-vdW-DF2's by over 2 μB, so that energy may include the slab's own magnetism."]}, "run_times": ["a search for a fragment's poses with the learned potential PET-MAD (199 atoms): 6,003 s on 16 vCPUs (Intel Xeon).", "relaxations with a learned potential, and not DFT (199 atoms): 43 s on one shared H100.", "rev-vdW-DF2 relaxation of a slab, 5 runs (162 to 199 atoms): 446 to 4,204 s each on 16 vCPUs (AMD EPYC, Intel Xeon).", "rev-vdW-DF2 single point on a slab, with a search for lower electronic states, 3 runs (162 to 199 atoms): 199 to 789 s each on 16 vCPUs (AMD EPYC, Intel Xeon).", "r²SCAN+rVV10 single point on a slab, with a search for lower electronic states, 2 runs (162 to 199 atoms): 519 to 1,591 s each on 16 vCPUs (AMD EPYC, Intel Xeon).", "optB88-vdW single point on a slab, with a search for lower electronic states, 2 runs (162 to 199 atoms): 121 to 1,807 s each on 16 vCPUs (AMD EPYC, Intel Xeon).", "RPBE single point on a slab, with a search for lower electronic states, 2 runs (162 to 199 atoms): 101 to 1,269 s each on 16 vCPUs (Intel Xeon).", "rev-vdW-DF2 force constants of an adsorbate by finite differences in the DFT code, 7 runs (199 atoms): 4,111 to 7,420 s each on 16 vCPUs (AMD EPYC, Intel Xeon)."]}